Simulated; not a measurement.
{"formula": "Fr2LiInAs2", "space_group": "Ibam", "property": "relaxed structure and formation energy", "method": {"name": "r²SCAN+rVV10", "program": "dft", "known_error": "On compounds with a large volume per atom in our tests, it missed measured formation enthalpies by 0.06 eV per atom and volumes by 1.7% on average."}, "notes": ["A learned potential took the relaxation's first steps, and DFT finished it. No distortion of lower symmetry was looked for, except any that an order of spins or orbitals brings, so the crystal may be unstable against one.", "The values with spin–orbit coupling rest on a further run, with no atom moved. All the others leave it out.", "The hull is built from a list of measured and predicted phases of these elements, in the same method. Most of those were relaxed by a learned potential and then loosely by DFT, which in a few left the potential's cell as it was.", "Our list of phases has no other structure of this formula, so none was compared.", "Nearly all the compounds of Fr from which the hull is built are copies of like elements' compounds, so a missing competing phase is likelier than usual.", "Francium has no stable isotope, so this crystal is radioactive."], "caution": "Some of these results are doubtful; see the notes after them.", "structure": {"cell": {"a": 6.627, "b": 17.281, "c": 6.683}, "sites": [["Fr", "8j", 0.2334, 0.1753, 0], ["Li", "4a", 0, 0, 0.25], ["In", "4b", 0.5, 0, 0.25], ["As", "8j", 0.237, 0.4159, 0]], "relaxed_in": "r²SCAN+rVV10", "before_relaxation": {"source": "a guess, made by putting other elements into another crystal's structure, with its cell estimated from like compounds, by learned potentials and a fit to DFT's volumes", "space_group": "Ibam", "cell": {"a": 6.7, "b": 17.311, "c": 6.784}, "sites": [["Fr", "8j", 0.2368, 0.1737, 0], ["Li", "4a", 0, 0, 0.25], ["In", "4b", 0.5, 0, 0.25], ["As", "8j", 0.2361, 0.4139, 0]]}}, "values": {"formation_energy_eV_per_atom": -0.677, "energy_above_hull_meV_per_atom": 0, "band_gap_eV": 1.06, "gap_is_direct": false, "least_direct_gap_eV": 1.11, "density_g_per_cm3": 6.23, "volume_Å3_per_atom": 31.89, "magnetic_order": "none", "formation_energy_with_spin_orbit_eV_per_atom": -0.684, "band_gap_with_spin_orbit_eV": 0.99, "least_direct_gap_with_spin_orbit_eV": 1.03, "dimensions_of_bonding": 3, "is_polar": false, "nearest_neighbours_Å": {"In–As": 2.71, "Li–As": 2.82, "Fr–As": 3.65}, "neighbours": {"Fr": "5 As (4 at 3.65 to 3.70 and 1 at 4.16 Å), 2 Li at 3.79 Å and 2 In at 3.88 Å [1 more As at 4.49 Å]", "Li": "4 As at 2.82 Å and 2 In at 3.31 Å [LiAs₄ tetrahedron, angles 104 to 118°]", "In": "4 As at 2.71 Å, 2 Li at 3.31 Å and 2 In at 3.34 Å [InAs₄ tetrahedron, angles 104 to 115°]", "As": "2 In at 2.71 Å, 2 Li at 2.82 Å and 5 Fr (4 at 3.65 to 3.70 and 1 at 4.16 Å)"}, "shortest_distances_of_other_pairs_Å": {"Li–Li": 3.34}, "lowest_mixture_of_other_formulas": [{"formula": "Fr5In3As4", "space_group": "P2_1/c", "share_of_atoms": 0.667, "formation_energy_eV_per_atom": -0.583, "structure_is_by_analogy": true}, {"formula": "Li3As", "space_group": "P6_3/mmc", "share_of_atoms": 0.222, "formation_energy_eV_per_atom": -0.815, "structure_is_from": "the Materials Project"}, {"formula": "FrAs", "space_group": "P2_12_12_1", "share_of_atoms": 0.111, "formation_energy_eV_per_atom": -0.55, "structure_is_by_analogy": true}], "energy_above_that_mixture_meV_per_atom": -47}, "notes_on_the_results": {"notes": ["Through its 4 As, Li shares edges with 2 Li and 2 In, and corners with 4 In. Through its 4 As, In shares edges with 2 Li and 2 In, and corners with 4 Li. That count leaves out Fr.", "The strongest bonds, judged by their lengths, form a three-dimensional network, which would be layers without the Fr–As bonds of 4.16 Å or more.", "The formation energy is relative to bcc Fr (a calculated form, as the solid has never been made), bcc Li, fcc In and grey As.", "The relaxed crystal is itself among the listed phases, one built by analogy with a form of Cs₂LiInAs₂.", "No moments survive from a start with parallel spins.", "The band gap is indirect, from the zone-boundary point k = (0, 1, 0) to Γ. The least direct gap lies at Γ. Here k is in the reciprocal axes of the conventional cell.", "At its size, the gap in r²SCAN+rVV10 is typically 20 to 40% too narrow, by our tests, and can be under half the real one."]}, "run_times": {"relaxation_and_ground_state": ["The learned potential PET-MAD, first guess at the structure, which DFT may not use (12 atoms): 9 s on 4 vCPUs (AMD EPYC).", "r²SCAN+rVV10 single point, 3 runs (12 atoms): from 44 s (3×3×3 k-mesh) to 1.7 min (24 k-points, spin-polarised) on 4 vCPUs (Intel Xeon), summing to 3.4 min.", "r²SCAN+rVV10 relaxation (12 atoms, 72 k-points, 7 steps): 92 s on 16 vCPUs (Intel Xeon).", "r²SCAN+rVV10 single point with band energies (12 atoms, 32 k-points, bands at 60 k-points): 23 s on 16 vCPUs (Intel Xeon).", "r²SCAN+rVV10 single point with band energies (12 atoms, 32 k-points, bands at 16 k-points): 66 s on 4 vCPUs (Intel Xeon).", "r²SCAN+rVV10+SOC single point with band energies (12 atoms, 3×3×3 k-mesh, bands at 11 k-points): 71 s on 16 vCPUs (Intel Xeon).", "Together these used 68 vCPU-minutes."]}}